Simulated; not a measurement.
{"formula": "TiMnAu4", "space_group": "P4/mmm", "property": "Bader charges", "method": {"name": "r²SCAN, with Bader's analysis of the density", "program": "our DFT code", "known_error": "In our tests on over 100 crystals, our DFT code's and VASP's mean charges of an element differed by 0.01 e in the median, and by about 0.3 e at most, in perchlorates, where our DFT code's match a calculation with all the electrons."}, "notes": ["Sites are numbered by element in the order of the structure's list, and are given only where an element's atoms differ by 0.05 e or more.", "A Bader charge is not an oxidation state: in a salt it's usually smaller, and in an alloy it also counts how the atoms share the space.", "Our own script averages the atoms' charges, and gives any maximum of the density on a bond between two like atoms of a non-metal or metalloid to those atoms.", "Electrons between the atoms, as in an electride, count as an atom's unless the density has a maximum there.", "The values leave out spin–orbit coupling.", "The remaining notes are on the crystal's structure and ground state.", "r²SCAN can give a metal moments that are too large, or that the real one lacks, and can choose the wrong order."], "structure": {"cell": {"a": 3.417, "c": 8.679}, "sites": [["Ti", "1a", 0, 0, 0], ["Mn", "1d", 0.5, 0.5, 0.5], ["Au", "2g", 0, 0, 0.3382], ["Au", "2h", 0.5, 0.5, 0.1641]], "relaxed_in": "r²SCAN", "starting_structure": "a calculated one from the Alexandria database"}, "values": {"mean_charges_e": {"Ti": 1.56, "Mn": 1.06, "Au": -0.65}, "charges_of_unlike_sites_e": {"Au1": -0.58, "Au2": -0.73}, "mean_basin_volumes_Å3": {"Ti": 10.1, "Mn": 11.0, "Au": 20.1}}, "ground_state": {"method": "r²SCAN", "program": "our DFT code", "energy_above_hull_meV_per_atom": 16, "magnetic_order": "ferrimagnetic"}, "run_times": {"this_property": ["Our DFT code, r²SCAN single point with Bader charges (6 atoms, 800 k-points, spin-polarised): 49 s on 4 vCPUs (AMD EPYC)."]}}